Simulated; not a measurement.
{"formula": "Sc2Au3In", "space_group": "P-3m1", "property": "relaxed structure and formation energy", "method": {"name": "r²SCAN", "program": "our DFT code", "known_error": "On alloys and other crystals with few anions or none in our tests, it missed measured formation enthalpies by 0.05 eV per atom and volumes by 1.5% on average. Its competing phases and elements may have used any of our builds. Put on one zero, their energies agreed within 0.13 meV per atom in nine of ten, but about one magnetic run in fifty ended in another state."}, "notes": ["A learned potential took the relaxation's first steps, and DFT finished it. No distortion of lower symmetry was looked for, except any that an order of spins or orbitals brings, so the crystal may be unstable against one.", "The values with spin–orbit coupling rest on a further run, with no atom moved. All the others leave it out. In our tests on six compounds, our DFT code and VASP differed by 0.01 eV per atom on average in the coupling's effect on the formation energy.", "The hull is built from a list of measured and predicted phases of these elements, in the same method. Most of those were relaxed by a learned potential and then loosely by DFT, which in a few left the potential's cell as it was.", "In our tests the cohesive energies of 22 transition metals missed by 0.4 eV per atom on average, and a compound carries its elements' errors in proportion.", "The states at the Fermi level are averaged over about 0.1 eV.", "A label such as Sc1 counts that element's sites, in the structure's order.", "The formation energy is relative to hcp Sc (ferromagnetic in r²SCAN, unlike the real metal; the moments lower that metal by about 40 meV per Sc atom), fcc Au and tetragonal In.", "Our list of phases has no other structure of this formula, so none was compared."], "values": {"formation_energy_eV_per_atom": -0.758, "energy_above_hull_meV_per_atom": 53, "cohesive_energy_eV_per_atom": 4.21, "band_gap_eV": 0.0, "states_at_fermi_level_per_eV_per_atom": 0.53, "unenhanced_sommerfeld_coefficient_mJ_per_K2_per_mol_of_atoms": 1.25, "density_g_per_cm3": 11.39, "volume_Å3_per_atom": 19.34, "magnetic_order": "none", "formation_energy_with_spin_orbit_eV_per_atom": -0.777, "band_gap_with_spin_orbit_eV": 0.0, "states_at_fermi_level_with_spin_orbit_per_eV_per_atom": 0.53, "dimensions_of_bonding": 3, "is_polar": false, "nearest_neighbours_Å": {"Sc–Au": 2.81, "Au–In": 2.92}, "neighbours": {"Sc1": "8 Au (2 at 2.81 and 6 at 2.84 Å) and 6 Sc at 3.46 Å", "Sc2": "8 Au (6 at 2.90 and 2 at 3.09 Å) and 6 In at 3.40 Å", "Sc3": "8 Au at 2.83 to 3.08 Å, 3 In at 3.28 Å and 3 Sc at 3.46 Å", "Au1": "5 Sc (1 at 2.81, 3 at 2.84 and 1 at 3.09 Å), 3 In at 2.96 Å and 6 Au (3 at 3.45 and 3 at 3.51 Å)", "Au2": "4 Sc (1 at 2.88 and 3 at 2.90 Å), 4 In (1 at 2.92 and 3 at 2.96 Å) and 3 Au at 3.31 Å", "Au3": "7 Sc (1 at 2.83, 3 at 2.84 and 3 at 3.08 Å), 6 Au (3 at 3.11 and 3 at 3.45 Å) and 1 In at 3.18 Å", "In": "8 Au (1 at 2.92, 6 at 2.96 and 1 at 3.18 Å) and 6 Sc (3 at 3.28 and 3 at 3.40 Å)"}, "lowest_mixture_of_other_formulas": [{"formula": "ScAu2", "space_group": "I4/mmm", "share_of_atoms": 0.5, "formation_energy_eV_per_atom": -0.874, "structure_is_from": "the Materials Project"}, {"formula": "ScAuIn", "space_group": "P-62c", "share_of_atoms": 0.5, "formation_energy_eV_per_atom": -0.748, "structure_is_by_analogy": true}], "energy_above_that_mixture_meV_per_atom": 53}, "structure": {"cell": {"a": 4.764, "c": 11.807}, "sites": [["Sc", "1a", 0, 0, 0], ["Sc", "1b", 0, 0, 0.5], ["Sc", "2d", "1/3", "2/3", 0.1781], ["Au", "2c", 0, 0, 0.2381], ["Au", "2d", "1/3", "2/3", 0.4223], ["Au", "2d", "1/3", "2/3", 0.9387], ["In", "2d", "1/3", "2/3", 0.6698]], "relaxed_in": "r²SCAN", "before_relaxation": {"source": "a calculated one from the Alexandria database", "space_group": "P-3m1", "cell": {"a": 4.796, "c": 11.899}, "sites": [["Sc", "1a", 0, 0, 0], ["Sc", "1b", 0, 0, 0.5], ["Sc", "2d", "1/3", "2/3", 0.1773], ["Au", "2c", 0, 0, 0.2371], ["Au", "2d", "1/3", "2/3", 0.4223], ["Au", "2d", "1/3", "2/3", 0.9365], ["In", "2d", "1/3", "2/3", 0.6696]]}}, "notes_on_the_results": {"notes": ["No lower state came from starting with parallel or opposed spins."]}, "run_times": {"relaxation_and_ground_state": ["The learned potential PET-MAD, first guess at the structure, which DFT may not use (12 atoms): 14 s on 4 vCPUs (Intel Xeon).", "Our DFT code, r²SCAN single point, 8 runs (12 atoms): from 8 s (144 k-points, light settings) to 22 s (144 k-points, spin-polarised, light settings) on 4 vCPUs (AMD EPYC), summing to 2.2 min.", "Our DFT code, r²SCAN single point, 3 runs: from 8 s (12 atoms, 540 k-points) to 24 s (24 atoms, 72 k-points, spin-polarised, light settings) on 16 vCPUs (AMD EPYC), summing to 54 s.", "Our DFT code, r²SCAN relaxation (12 atoms, 243 k-points, 5 steps): 11 s on 16 vCPUs (AMD EPYC).", "Our DFT code, r²SCAN single point with band energies (12 atoms, 243 k-points, bands at 139 k-points): 13 s on 16 vCPUs (AMD EPYC).", "Our DFT code, r²SCAN single point with density of states (12 atoms, 72 k-points, 576-point k-mesh for the density of states): 16 s on 4 vCPUs (AMD EPYC).", "Our DFT code, r²SCAN+SOC single point with density of states (12 atoms, 72 k-points, 576-point k-mesh for the density of states): 17 s on 16 vCPUs (AMD EPYC).", "Together these used 36 vCPU-minutes."]}}